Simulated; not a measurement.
{"formula": "HfSnS3", "space_group": "Pnma", "property": "refractive index and optical absorption", "method": {"name": "r²SCAN+rVV10 by independent particles, moved to HSE06's gap, without excitons, local fields, phonons or spin–orbit coupling", "program": "dft", "known_error": "In our tests on 54 crystals with direct gaps over 1.2 eV, it missed the refractive index measured below the gap by 3% on average, while Abbe numbers were about a quarter too high, and absorption near the edge was often only half the measured."}, "notes": ["Local fields would lower the index and the absorption most for light polarised perpendicular to its chains.", "The onsets share the error of HSE06's gap. In our tests on 150 semiconductors to which it gave 1 to 4 eV, HSE06 missed the measured gap by 0.3 eV on average, and was up to about 1 eV too narrow in ionic ones.", "Coordinates of k are in the reciprocal axes of the conventional cell.", "The remaining notes are on the crystal's structure and ground state.", "The gap in r²SCAN+rVV10 is typically 20 to 30% too narrow, by our tests."], "caution": "Some of these results are doubtful; see the notes after them.", "values": {"refractive_index_at_long_wavelengths": 2.87, "electronic_permittivity": 8.22, "refractive_index_at_589_nm": 3.24, "refractive_index_at_589_nm_by_polarisation": {"along a": 3.24, "along b": 3.29, "along c": 3.18}, "birefringence_at_long_wavelengths": 0.079, "birefringence_at_589_nm": 0.108, "abbe_number": null, "onset_of_direct_absorption_at_1_per_μm_eV": 2.16, "onset_above_band_gap_eV": 0.49, "onset_of_direct_absorption_at_10_per_μm_eV": 2.92, "direct_absorption_at_589_nm_per_μm": 0.8, "efficiency_of_an_ideal_solar_cell_0.5_μm_thick_by_direct_absorption_percent": 17.2}, "structure": {"cell": {"a": 9.232, "b": 3.694, "c": 13.888}, "sites": [["Hf", "4c", 0.1604, 0.25, 0.0498], ["Sn", "4c", 0.0439, 0.25, 0.6712], ["S", "4c", 0.0142, 0.25, 0.8933], ["S", "4c", 0.1723, 0.25, 0.4942], ["S", "4c", 0.2691, 0.25, 0.2158]], "relaxed_in": "r²SCAN+rVV10", "starting_structure": "a measured one from the Crystallography Open Database"}, "ground_state": {"method": "r²SCAN+rVV10", "program": "dft", "energy_above_hull_meV_per_atom": 0, "magnetic_order": "none"}, "notes_on_the_results": {"notes": ["Every transition is moved up by 0.41 eV, which makes the least direct gap 1.68 eV, as in HSE06. That is also its band gap, to within 0.02 eV.", "The transition across r²SCAN+rVV10's least direct gap, at a point near k = (0.15, 0, 0), is weak: its Kane energy 2|p|²/m is 0.08 eV, as a mean over polarisations (0.00 along a, 0.00 along b and 0.23 along c). The first transition at that point whose mean Kane energy is 1 eV or more lies 1.25 eV higher.", "Direct absorption that is under 1 per μm, but can still matter in a thick piece, begins at the least direct gap of 1.68 eV.", "Some polarisation reaches 1 per μm at 2.09 eV, and at 2.74 eV all of them do, a spread of 0.66 eV. By axis, it is first reached at 2.09 eV along a, 2.74 eV along b and 2.09 eV along c.", "Up to 9 eV, the mean ε₂, smoothed, has peaks of 12 at 3.3 eV, 10 at 4.1 eV and 9.9 at 5.6 eV.", "Light of 589 nm lies above the direct gap, so the index there is the real part of a complex one, which we haven't tested and which can change fast with the wavelength. The mean index rises by 0.3506 from 656 to 486 nm, for an Abbe number of 6.4, which doesn't count, since the crystal absorbs at or near those wavelengths.", "Sunlight (AM1.5G) offers 23.5 mA/cm² above the band gap of 1.67 eV, of which a film 500 nm thick on a mirror, with no reflection at its front, absorbs 13.8. With only the radiative loss of a perfect absorber with that gap, a film's efficiency would be 17.2%."]}, "run_times": {"this_property": ["HSE06 single point with band energies (20 atoms, 32 k-points, bands at 4 k-points): 55 s on 32 vCPUs (AMD EPYC).", "r²SCAN+rVV10 single point with independent-particle optics, 2 runs (20 atoms, 32 k-points): 42 s (1 k-point for the optics, 50 empty bands) and 14 min (108 empty bands) on 4 vCPUs (AMD EPYC).", "Together these used 88 vCPU-minutes."]}}